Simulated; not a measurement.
{"film": "amorphous Ga–Zn oxide (Ga:Zn = 1:1)", "defect": "one H in an oxygen vacancy", "method": "Plane-wave PAW DFT in VASP 6.6.1, with the potentials In_d, Ga_d_GW, Zn, O and H, at 450 eV, in a periodic amorphous cell of about 72 metal atoms, made self-consistent at the one k-point (¼, ¼, ¼). Each run begins with a rough one in PBEsol, which in a charged cell gives a BRMIX warning, as it starts from neutral atoms. Every run is a single point at a structure that r²SCAN relaxed in our DFT code, in a cell that a learned potential had quenched. A defect's structure is a minimum from a search about one site. It needn't be the lowest there, nor its charge the stable one. The cell has one defect for about 100 O, and a uniform background cancels any charge. Its O are matched to the perfect film's by the least movement, which also names any vacant site, and a distance from the defect is from the nearest of that site and its H. r²SCAN and LAK are meta-GGAs, and HSE06 is a screened hybrid. A shift is a core electron's binding energy, as XPS sees it, less its element's mean in the perfect cell. An initial-state shift has no hole, and is that of the depth of r²SCAN's 1s level, for the metals too. A shift with the hole comes from the cost in total energy of taking an electron from one atom's O 1s, In 3d, Ga 2p or Zn 2p shell and out of the cell, while the valence electrons relax, without spin, and the atoms and the other core electrons are held. That cost less the 1s level's depth is set against its mean over eight O, or two atoms of that metal, drawn at random from the perfect cell, and the difference is added to the initial-state shift. A defect's cell is aligned with the perfect one on the levels of the half of the atoms that lie furthest from the defect. The atoms described are any hydroxyl's O, the nearest metal to any H on metal and, where electrons are trapped, the nearby metal or pair of metals whose spheres gain most s electrons in r²SCAN. Beside an H, those must also match the metals that hold the electrons in our DFT code. If that leaves no O or no metal, the most changed one is added, which is that within 4 Å whose 1s level the defect moves most, up or down. In, Ga and Zn count as bonded to O within 2.65, 2.35 and 2.5 Å, and to H within 2.45, 2.2 and 2.25, and H to O within 1.3.", "film's_making": "The film is modelled by 8 cubic, periodic and stoichiometric cells of 162 atoms, with no surface and no hydrogen of their own. A learned potential cooled each from a melt, at 10 K/ps from 1,900 to 700 K, at no pressure. r²SCAN relaxed the cells to zero pressure, though a cube keeps a shear stress of about 1 GPa, and aged them: it put a vacancy (neutral, and +2) or a proton at each O, or a hydride beside each metal atom, relaxed, undid that and relaxed again, and kept any form that was over 0.04 eV lower with no O–O or metal–metal bond. A wider search can still find lower ones. A sputtered or ALD film isn't made so, and its structure may differ.", "known_errors": "An initial-state shift can have the wrong sign beside a defect: in our first 450 or so defects, r²SCAN's hole added 0.4 to 1.0 eV at a hydroxyl, and took 0.3 to 1.0 eV from a metal with trapped electrons, 0.2 ± 0.1 from a hydride's metal and 0.1 ± 0.2 from an O beside a vacancy. Beside a charged defect that was alone, with no free carriers, the shifts would be roughly 0.2 eV higher for each positive charge and lower for each negative one, which can be 100% of them, and that isn't added. The few drawn atoms leave the zero of the shifts with a hole unsure by about 0.04 eV, or 8% of a shift of 0.5 eV. In five defects' cells, a cutoff of 600 eV or four k-points moved r²SCAN's shifts by at most 0.01 eV, or 2% of their mean size. Between gases, such shifts were within about 5% of those of PySCF with all electrons, though each metal had only two or three gases. No larger cell was tried, and no second code has repeated a film.", "lab_check": "Against hydroxyls' measured O 1s shifts in eight crystalline hydroxides and oxyhydroxides, r²SCAN's were 14% (0.16 eV) off on average, mostly too small, which passes our bar of 25%. LAK's and HSE06's were 12% off. In amorphous InGaZnO₄, ZnGa₂O₄ and ZnAl₂O₄, seven separations of O 1s from a metal's line, less the same in that metal's own oxide, were 92% (0.23 eV) off in r²SCAN, which misses that bar, though the sources themselves scatter by 0.1 to 0.3 eV. The shifts of metal–metal bonds in GaSe and InSe had the right sign and were 33% too small, but are too few for a test. No shift at a vacancy or a hydride was checked.", "series": "XPS shifts: single H atoms in oxygen vacancies in amorphous Ga–Zn oxide (Ga:Zn = 1:1)", "cell": {"name": "cell 8, site 98", "atoms_with_no_defect": "Ga36 Zn36 O90", "side_Å": 12.65, "film's_density_g/cm³": 5.17}, "charge": "+1", "hydrogen_is": "H on metal", "metals_about_the_vacant_site_in_the_perfect_film": "GaZn3", "atoms_within_4_Å_of_the_defect_or_described_below,_by_their_numbers_in_this_cell,_xyz_in_Å": "the vacant site: -0.03 -0.28 0.23; H 161: 0.00 0.00 0.00; Zn 41: 1.70 -0.25 0.19; Zn 51: -1.13 1.33 0.33; Ga 9: -1.00 -1.32 -1.26; O 130: 0.04 -2.51 -0.29; O 128: -1.94 0.38 -1.59; O 83: -1.28 0.71 2.30; O 136: 1.91 0.68 1.95; O 110: 0.36 1.68 -2.31; O 146: 0.24 2.83 0.58; O 127: 2.43 -0.22 -1.61; Zn 40: 0.47 0.08 3.11; O 141: 2.64 -1.92 0.78; O 90: -0.23 -1.44 -2.93; O 108: -2.71 -1.92 -0.72; Ga 27: 1.79 -3.14 -0.29; Ga 6: 1.66 2.50 1.71; Ga 1: -1.27 1.38 -3.05; Zn 38: 0.92 3.26 -1.33; Ga 31: 2.08 1.19 -2.74; O 79: -2.81 2.33 0.21; Zn 65: -3.20 -0.07 2.30; O 99: 0.01 -1.66 3.85; Zn 70: -0.75 -4.09 0.53", "atoms": [{"line": "O 1s of atom 128", "is": "the most changed O within 4 Å", "neighbours_(and_how_many_O_each_metal_has)": "Ga at 1.89 Å (4 O), Ga at 1.97 Å (4 O), Zn at 1.97 Å (4 O), Zn at 2.29 Å (4 O)", "from_the_defect_Å": 2.53, "in_the_perfect_film": "Ga at 1.87 Å (5 O), Zn at 1.94 Å (4 O), Ga at 2.07 Å (5 O), Zn at 2.21 Å (5 O)", "moved_from_there_Å": 0.06, "initial-state_shift_in_r²SCAN_eV": 0.05, "of_which_the_change_from_the_perfect_film_eV": 0.41, "shift_with_the_hole_eV": {"r²SCAN": -0.07, "LAK": -0.1, "HSE06": -0.08}}, {"line": "Zn 2p of atom 41", "is": "the nearest metal to an H on metal", "neighbours": "O at 1.95, 2.00 and 2.00 Å; H at 1.73 Å; nearest metal Ga at 2.93 Å", "from_the_defect_Å": 1.73, "in_the_perfect_film": "O at 1.90, 1.98, 2.01 and 2.04 Å; nearest metal Zn at 2.73 Å", "moved_from_there_Å": 0.25, "initial-state_shift_in_r²SCAN_eV": 0.62, "of_which_the_change_from_the_perfect_film_eV": 0.46, "shift_with_the_hole_eV": {"r²SCAN": 0.36, "LAK": 0.36, "HSE06": 0.36}}], "other_atoms_within_4_Å": {"columns": "the atom (and its neighbours), its distance from the defect in Å, its initial-state shift in r²SCAN, and the change in that from the perfect film, in eV", "rows": ["Zn 51 (4 O and 1 H, was 5 O) 1.78 0.38 0.67", "Ga 9 (4 O and 1 H, was 5 O) 2.06 0.14 0.60", "O 130 (Ga2Zn) 2.29 -0.12 0.41", "O 83 (GaZn3) 2.62 0.56 0.34", "O 136 (GaZn2, was GaZn3) 2.77 0.35 0.12", "O 110 (Ga2Zn) 2.88 -0.44 0.03", "O 146 (GaZn3) 2.90 0.29 0.08", "O 127 (Ga2Zn) 2.93 -0.19 -0.06", "Zn 40 (4 O) 2.94 0.51 0.27", "O 141 (Ga2Zn) 3.18 0.13 -0.04", "O 90 (GaZn2) 3.28 -0.19 0.21", "O 108 (Ga2Zn) 3.28 -0.20 0.17", "Ga 27 (4 O) 3.42 0.27 0.08", "Ga 6 (4 O) 3.46 0.23 0.09", "Ga 1 (4 O, was 5 O) 3.58 0.23 0.14", "Zn 38 (4 O) 3.64 -0.06 0.05", "Ga 31 (4 O) 3.64 -0.34 0.07", "O 79 (GaZn2) 3.66 -0.36 0.11", "Zn 65 (4 O) 3.79 0.49 0.15", "O 99 (GaZn3) 3.87 0.19 -0.16", "Zn 70 (4 O) 3.89 0.14 -0.05"]}, "initial-state_shifts_in_r²SCAN_of_the_cell's_89_O": {"mean_change_from_the_perfect_film_of_the_12_within_4_Å_eV": 0.13, "greatest_eV": {"here": 1.1, "at_the_same_sites_in_the_perfect_film": 1.09}, "number_over_+0.8_eV": {"here": 2, "at_the_same_sites_in_the_perfect_film": 2}}, "rough_addition_to_the_shifts_beside_the_defect_if_it_were_alone,_with_no_background_or_free_carriers,_as_a_point_charge_in_the_film's_calculated_static_permittivity_eV": 0.24, "mean_seconds_for_one_hole_on_16_vCPUs,_with_the_last_two_starting_from_r²SCAN's_orbitals": {"the start in PBEsol": 248, "r²SCAN": 299, "LAK": 294, "HSE06": 2214}, "run_times": ["r²SCAN ground state, with core levels and field gradients, in VASP, 2 runs (162 atoms): 551 to 628 s each on 16 vCPUs (AMD EPYC).", "single points with a core hole in r²SCAN, then LAK, then HSE06, in VASP, 2 runs (162 atoms): 2,328 to 3,785 s each on 16 vCPUs (AMD EPYC, Intel Xeon).", "LAK ground state, with core levels and field gradients, in VASP (162 atoms): 522 s on 16 vCPUs (Intel Xeon).", "HSE06 ground state, with core levels and field gradients, in VASP (162 atoms): 3,563 s on 16 vCPUs (AMD EPYC)."]}